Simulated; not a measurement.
{"formula": "Cr2(SO4)3", "space_group": "R-3", "property": "relaxed structure and ground state", "method": {"name": "LAK", "program": "VASP 6.6.1", "in_general": "The crystal is relaxed with density functional theory in VASP, a plane-wave PAW code, using LAK, a meta-GGA functional, with spin. DFT starts from a learned potential's guess (PET-MAD or PET-OMat) where that lies near the starting structure, and from the starting structure too where the guess goes far. A few collinear magnetic orders are tried wherever a moment survives, and the relaxation keeps the starting symmetry unless such an order lowers it. All this is at 0 K, for perfectly ordered crystals, without zero-point energy, spin–orbit coupling, a Hubbard U or long-range dispersion forces. VASP gives the energies, forces and stresses, and our own optimiser moves the atoms and the cell, with the stress corrected for the finite cutoff."}, "structure": {"cell": {"a": 8.148, "c": 22.133}, "sites": [["Cr", "6c", 0, 0, 0.1439], ["Cr", "6c", 0, 0, 0.3486], ["S", "18f", 0.0024, 0.2915, 0.7493], ["O", "18f", 0.0074, 0.8005, 0.1927], ["O", "18f", 0.0393, 0.2083, 0.0887], ["O", "18f", 0.0866, 0.228, 0.7019], ["O", "18f", 0.0876, 0.2298, 0.4002]], "relaxed_in": "LAK", "starting_structure": "a measured one from the Crystallography Open Database", "before_relaxation": {"space_group": "R-3", "cell": {"a": 8.124, "c": 21.944}, "sites": [["Cr", "6c", 0, 0, 0.1439], ["Cr", "6c", 0, 0, 0.3492], ["S", "18f", 0.0023, 0.2908, 0.7493], ["O", "18f", 0.0073, 0.8036, 0.1927], ["O", "18f", 0.0349, 0.2049, 0.0891], ["O", "18f", 0.0824, 0.2252, 0.7009], ["O", "18f", 0.0849, 0.2271, 0.4008]]}}, "values": {"volume_Å3_per_atom": 12.48, "density_g_per_cm3": 3.07, "formation_energy_eV_per_atom": -1.786, "band_gap_eV": 3.24, "least_direct_gap_eV": 3.29, "magnetic_order": "antiferromagnetic", "net_spin_moment_μB_per_formula_unit": 0.0, "largest_atomic_spin_moment_μB": 2.44}, "measured": ["Measured at an unlisted temperature: a = 8.124 Å and c = 21.944 Å (Zeitschrift für Kristallographie 204, 57, 1993; COD 9011500). The relaxed volume is 1.5% larger. In the measured cell, the relaxed fractional coordinates put every atom within 0.04 Å of its measured place."], "notes_on_the_results": {"notes": ["Relaxed Cr₂(SO₄)₃: space group R-3, 34 atoms in the primitive cell, 12.48 Å³ per atom, 3.07 g/cm³", "Neighbours: Cr1 and Cr2 have 6 O at 1.97 to 2.00 Å [CrO₆ octahedron, angles 84 to 98°]. S has 4 O (3 at 1.47 and 1 at 1.48 Å). O1, O2, O3 and O4 have 1 S at 1.47 to 1.48 Å and 1 Cr at 1.97 to 2.00 Å (S–O–Cr 135 to 152°).", "Formation energy: −1.786 eV per atom, from antiferromagnetic bcc Cr (space group Im-3m), orthorhombic S₈ (space group Fddd) and O₂ molecules.", "Magnetism: antiferromagnetic, with no net moment. Spins are opposed in all of the Cr1–Cr2 pairs at 4.53 Å and in all of the Cr2–Cr2 pairs at 4.75 Å. The spins form alternating (012) layers, 2.4 to 3.5 Å apart. The moments within atomic spheres, whose radii are about 0.4 of each atom's shortest bond and so grow with it, are Cr1 ±2.44, Cr2 ±2.44 μB.", "This is the lowest state found from 14 collinear starts. On the structure relaxed from parallel spins, rougher runs with fewer k-points give the states these energies in meV per Cr, by the share of pairs that are opposed: all of Cr1–Cr2 at 4.53 Å, 2/3 of Cr2–Cr2 at 4.75 Å and 1/3 of Cr1–Cr1 at 4.81 Å, −5.5; all of Cr1–Cr2 at 4.53 Å, 1/3 of Cr2–Cr2 at 4.75 Å and 2/3 of Cr1–Cr1 at 4.81 Å, −5.1; all of Cr1–Cr2 at 4.53 Å, 2/3 of Cr2–Cr2 at 4.75 Å and 2/3 of Cr1–Cr1 at 4.81 Å, −3.1; this order (all of Cr1–Cr2 at 4.53 Å, all of Cr2–Cr2 at 4.75 Å and all of Cr1–Cr1 at 4.81 Å), −2.7; parallel, 0. With the full k-points, and relaxed only where that promised a gain, this state lies 2.7 meV per Cr below parallel spins. Relaxing this order promised next to no gain, so its structure is the one to which the parallel start relaxed. The order that is lowest in the list ends 1.4 meV per Cr above this one. The list leaves out further states, from −1.8 up.", "Band gap (LAK): 3.24 eV, indirect, from the zone-boundary point k = (0.5, 0, 0.5) to the zone-boundary point k = (0, 0.5, 1). The least direct gap is 3.29 eV, at a point near k = (0.03, 0.3, 0.44). Here k is in the reciprocal axes of the conventional cell."]}, "run_times": {"this_calculation": ["The learned potential PET-OMat, first guess at the structure, which DFT may not use (34 atoms): 10 s on 4 vCPUs (AMD EPYC).", "VASP, LAK single point, 8 runs (34 atoms, 16 k-points, light settings): from 5.5 min to 15 min (both of those: spin-polarised) on 4 vCPUs (AMD EPYC), summing to 71 min.", "VASP, LAK single point, 11 runs (spin-polarised): from 4.8 min (34 atoms, 32 k-points, light settings) to 46 min (68 atoms, 16 k-points, light settings) on 16 vCPUs, summing to 3.8 h.", "VASP, LAK single point, 6 runs (68 atoms, spin-polarised): from 50 min (32 k-points) to 2.1 h (24 k-points) on 32 vCPUs, summing to 8.4 h.", "The learned potential PET-OMat, finite-difference Hessian to precondition DFT's relaxation, 3 runs: from 11 s (34 atoms) to 23 s (68 atoms) on 4 vCPUs (AMD EPYC), summing to 57 s.", "VASP, LAK relaxation (34 atoms, 16 k-points, spin-polarised, 5 steps): 14 min on 16 vCPUs (Intel Xeon).", "VASP, LAK relaxation, 4 runs (68 atoms, spin-polarised): from 44 min (8 k-points, 3 steps) to 2.5 h (12 k-points, 4 steps) on 32 vCPUs, summing to 5.6 h.", "VASP, LAK single point with band energies (34 atoms, 4×4×4 k-mesh, bands at 103 k-points, spin-polarised): 1.7 h on 16 vCPUs (AMD EPYC).", "Together these used 544 vCPU-hours."]}}